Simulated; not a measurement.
{"formula": "K3Ac2PuSe6", "space_group": "C2/m", "property": "effective masses", "method": {"name": "r²SCAN+rVV10 without spin–orbit coupling or phonons, as the bare bands' conductivity masses, averaged over each edge's carriers at 300 K", "program": "The DFT code and BoltzTraP2 26.3.1"}, "notes": ["A carrier's mass is the harmonic mean over directions.", "The distance to the next band is the least at one k-point, among the states within 0.1 eV of the edge.", "A density-of-states mass is that of one band with both spins which would hold as many carriers.", "The moments are held in their order, which a real crystal may have lost at 300 K. Another order, even of nearly the same energy, can halve or double a heavy mass.", "Values are capped at 50 mₑ. A heavier mass is only rough, and the interpolation's noise can make it far too light.", "In reality an actinide's 5f bands are much changed by spin–orbit coupling and by correlation, which are left out, so the figures for any edge that is made of them are only a rough guide.", "Coordinates of k are in the reciprocal axes of the conventional cell.", "The remaining notes are on the crystal's structure and ground state.", "A partly filled 5f shell has several states in r²SCAN, and a calculation can end in one that is up to 0.1 eV per atom above the lowest, with another gap and another ranking of the magnetic orders.", "r²SCAN puts the filled 5f levels of plutonium too high and the empty ones too low, so the real gap may be much wider than r²SCAN's.", "With spin–orbit coupling a gap in r²SCAN+rVV10 is usually too narrow, so it needn't be nearer the real one than the gap without.", "r²SCAN+rVV10 can choose the wrong magnetic order, or give one to a crystal that really has none."], "caution": "Some of these results are doubtful; see the notes after them.", "structure": {"cell": {"a": 7.754, "b": 13.387, "c": 7.984, "beta": 108.89}, "sites": [["K", "2a", 0, 0, 0], ["K", "4g", 0, 0.3322, 0], ["Ac", "4h", 0, 0.1665, 0.5], ["Pu", "2d", 0, 0.5, 0.5], ["Se", "4i", 0.2526, 0, 0.7179], ["Se", "8j", 0.2329, 0.3402, 0.7184]], "relaxed_in": "r²SCAN+rVV10", "starting_structure": "a calculated one from the Alexandria database"}, "values": {"electron_mass_mₑ": 24, "electron_masses_by_direction_mₑ": {"along b": 12, "at 4° from a": 41, "at 4° from the normal to the ab plane": "over 50"}, "electron_density_of_states_mass_mₑ": 12, "effective_density_of_conduction_states_at_300_K_per_cm3": 9.9e+20, "conduction_bottom_at": "near k = (0, 0.78, 0)", "distance_to_the_next_conduction_band_of_its_spin_eV": 0.0, "distance_to_the_conduction_bottom_of_the_other_spin_eV": 0.83, "hole_mass_mₑ": "over 50", "hole_masses_by_direction_mₑ": {"at 18° from c": "over 50", "at 18° from the normal to the bc plane": "over 50", "along b": "over 50"}, "hole_density_of_states_mass_mₑ": 14, "effective_density_of_valence_states_at_300_K_per_cm3": 1.3e+21, "valence_top_at": "near k = (0, 0.78, 0)", "distance_to_the_next_valence_band_of_its_spin_eV": 0.11, "distance_to_the_valence_top_of_the_other_spin_eV": 1.07}, "ground_state": {"method": "r²SCAN+rVV10", "program": "dft", "energy_above_hull_meV_per_atom": 8, "magnetic_order": "ferromagnetic", "kind_of_order_is_decided_in_this_method": false}, "notes_on_the_results": {"notes": ["Electrons, whose edge lies at a point near k = (0, 0.78, 0): 11.6 mₑ along b, 41.3 at 4° from a and 79 at 4° from the normal to the ab plane, with a harmonic mean of 24.4. Their density-of-states mass, that of one band with both spins which would hold as many carriers as all their valleys do, is 11.6 mₑ. At the edge's own wavevector, the next band of its spin lies 0.11 eV higher. Among the states within 0.1 eV of the edge, that vertical distance falls to zero. The other spin's edge lies about 0.83 eV higher.", "Holes, whose edge lies at a point near k = (0, 0.78, 0): 150 mₑ at 18° from c, 260 at 18° from the normal to the bc plane and 640 along b, with a harmonic mean of 250. Their density-of-states mass, that of one band with both spins which would hold as many carriers as all their valleys do, is 14.2 mₑ. At the edge's own wavevector, the next band of its spin lies 0.17 eV lower. Among the states within 0.1 eV of the edge, that vertical distance falls to about 0.11 eV. The other spin's edge lies about 1.07 eV lower.", "HSE06 puts the conduction bottom at zone-boundary point k = (0, 1, 0), so the electrons' masses may differ from these.", "HSE06 puts the valence top at Γ, so the holes' masses may differ from these.", "The gap of these bands, 1.00 eV, is well under HSE06's, 2.66, so their edges may be other states than the real ones, or have other shapes.", "The remaining notes are on the crystal's structure and ground state.", "The ground state's moments on plutonium are the spins alone, without the orbital moments that spin–orbit coupling brings. The real moments on plutonium, and their order, may be quite different, or they may vanish.", "The magnetic order is undecided, since the lowest states are too close to rank with confidence."], "on_the_method": {"known_error": "We have no test on magnets or on bands as narrow as its electrons' and holes', whose masses depend strongly on the functional, and whose real carriers often hop as small polarons."}}, "run_times": {"this_property": ["r²SCAN+rVV10 single point with band energies, 5 runs (12 atoms, 160 k-points, spin-polarised): from 62 s (bands at 1 k-point) to 5.3 min (bands at 320 k-points) on 16 vCPUs, summing to 16 min.", "BoltzTraP2, band interpolation and Boltzmann transport (12 atoms, 6 bands, 143 irreducible k-points): 5 s on 4 vCPUs (AMD EPYC).", "Together these used 4.2 vCPU-hours."]}}